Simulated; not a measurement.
{"formula": "NaTlIn2Br8", "space_group": "R32", "property": "electric field gradients and quadrupole couplings", "method": {"name": "r²SCAN+rVV10", "program": "dft", "known_error": "In our tests on 74 crystals, 83 quadrupole couplings of various elements lay typically 10% from the measured ones, and within 25% four times in five, though small ones can be far off."}, "notes": ["The gradients are for atoms at rest. Vzz is the tensor's principal value of largest size. A coupling is the size of eQVzz/h, for the isotope's tabulated quadrupole moment Q (Stone, IAEA, INDC(NDS)-0833, 2021). A site's number counts its element's sites in the structure's order.", "Spin–orbit coupling is left out, which can move the gradients at and beside Tl and In. In our tests it moved some heavy elements' by next to nothing, and Bi's in Bi₂Se₃ by over half.", "We haven't compared a gradient at Tl with measurement, so the known error doesn't cover it.", "The remaining notes are on the crystal's structure and ground state.", "Without spin–orbit coupling, the gap in r²SCAN+rVV10 of a halide of Tl or Pb is typically about 10% too narrow.", "With spin–orbit coupling a gap in r²SCAN+rVV10 is usually too narrow, so it needn't be nearer the real one than the gap without."], "structure": {"cell": {"a": 6.791, "c": 30.39}, "sites": [["Na", "3a", 0, 0, 0], ["Tl", "3b", 0, 0, 0.5], ["In", "6c", 0, 0, 0.2451], ["Br", "6c", 0, 0, 0.1625], ["Br", "18f", 0.0101, 0.3132, 0.6031]], "relaxed_in": "r²SCAN+rVV10", "starting_structure": "a calculated one from the Alexandria database"}, "values": {"sites": {"Na": {"Vzz_1e21_V_per_m2": -0.39, "asymmetry": 0.0, "isotope": "23Na", "quadrupole_coupling_size_MHz": 0.976, "highest_NQR_line_MHz": 0.488}, "Tl": {"Vzz_1e21_V_per_m2": -1.49, "asymmetry": 0.0}, "In": {"Vzz_1e21_V_per_m2": -0.41, "asymmetry": 0.0, "isotope": "115In", "quadrupole_coupling_size_MHz": 7.64, "highest_NQR_line_MHz": 1.27}, "Br1": {"Vzz_1e21_V_per_m2": 33.7, "asymmetry": 0.0, "Vzz_axis": "along c (towards a neighbouring In)", "isotope": "79Br", "quadrupole_coupling_size_MHz": 252, "highest_NQR_line_MHz": 126}, "Br2": {"Vzz_1e21_V_per_m2": 34.9, "asymmetry": 0.29, "Vzz_axis": "towards a neighbouring In", "isotope": "79Br", "quadrupole_coupling_size_MHz": 261, "highest_NQR_line_MHz": 132}}}, "ground_state": {"method": "r²SCAN+rVV10", "program": "dft", "energy_above_hull_meV_per_atom": 62, "magnetic_order": "none"}, "notes_on_the_results": {"notes": ["By Löwdin's projections, Br1's p orbital along the axis of Vzz holds 1.58 electrons, and the two across it 1.88 each on average; Br2's p orbital along the axis of Vzz holds 1.59 electrons, and the two across it 1.90 each on average. These counts move charge from anions to cations, so they compare only between sites with like neighbours, and to about 0.03 electron. In our tests such counts followed large changes of a gradient, but not always those of about 10%."]}, "run_times": {"this_property": ["r²SCAN+rVV10 single point with electric field gradients (12 atoms, 108 k-points): 46 s on 4 vCPUs (Intel Xeon).", "r²SCAN+rVV10 single point (12 atoms, 108 k-points): 42 s on 4 vCPUs (Intel Xeon).", "Together these used 5.9 vCPU-minutes."]}}